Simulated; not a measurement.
{"formula": "LiTa3O8", "space_group": "Pmma", "property": "effective masses", "method": {"name": "r²SCAN without spin–orbit coupling or phonons, as the bare bands' conductivity masses, averaged over each edge's carriers at 300 K", "program": "The DFT code and BoltzTraP2 26.3.1", "known_error": "We have no test on bands as narrow as its holes', whose masses depend strongly on the functional, and whose real carriers often hop as small polarons, while in our tests the electrons' masses of 12 semiconductors were 8% off HSE06's."}, "notes": ["A carrier's mass is the harmonic mean over directions.", "The distance to the next band is the least at one k-point, among the states within 0.1 eV of the edge.", "Spin–orbit coupling on its heavy atoms can change the masses markedly.", "Values are capped at 50 mₑ. A heavier mass is only rough, and the interpolation's noise can make it far too light.", "Coordinates of k are in the reciprocal axes of the conventional cell.", "The remaining notes are on the crystal's structure and ground state.", "The gap in r²SCAN is typically 20 to 30% too narrow, by our tests."], "caution": "The crystal's structure or ground state is in some doubt; see the notes after the results.", "values": {"electron_mass_mₑ": 0.92, "electron_masses_by_direction_mₑ": {"along b": 0.39, "along a": 2.7, "along c": 2.8}, "electron_density_of_states_mass_mₑ": 1.5, "effective_density_of_conduction_states_at_300_K_per_cm3": 4.8e+19, "conduction_bottom_at": "Γ", "distance_to_the_next_conduction_band_eV": 0.0, "hole_mass_mₑ": 4.5, "hole_masses_by_direction_mₑ": {"along b": 1.7, "along a": 16, "along c": "over 50"}, "hole_density_of_states_mass_mₑ": 5.6, "effective_density_of_valence_states_at_300_K_per_cm3": 3.3e+20, "valence_top_at": "zone-boundary point k = (0, 0.5, 0.5)", "distance_to_the_next_valence_band_eV": 0.0}, "structure": {"cell": {"a": 16.938, "b": 3.885, "c": 8.965}, "sites": [["Li", "4i", 0.1359, 0, 0.154], ["Ta", "2f", 0.25, 0.5, 0.0427], ["Ta", "2f", 0.25, 0.5, 0.6792], ["Ta", "4j", 0.0588, 0.5, 0.813], ["Ta", "4j", 0.1308, 0.5, 0.3972], ["O", "2b", 0, 0.5, 0], ["O", "2e", 0.25, 0, 0.0612], ["O", "2e", 0.25, 0, 0.6817], ["O", "2f", 0.25, 0.5, 0.4486], ["O", "4i", 0.0649, 0, 0.8272], ["O", "4i", 0.1343, 0, 0.3731], ["O", "4j", 0.0227, 0.5, 0.3328], ["O", "4j", 0.1304, 0.5, 0.6128], ["O", "4j", 0.1605, 0.5, 0.1758], ["O", "4j", 0.1768, 0.5, 0.8676]], "relaxed_in": "r²SCAN", "starting_structure": "a calculated one from the Materials Project"}, "ground_state": {"method": "r²SCAN", "program": "dft", "energy_above_hull_meV_per_atom": 33, "magnetic_order": "none"}, "notes_on_the_results": {"notes": ["Holes, whose edge lies at the zone-boundary point k = (0, 0.5, 0.5): 1.70 mₑ along b, 15.8 along a and 74 along c, with a harmonic mean of 4.51. Their density-of-states mass, with all bands and valleys, is 5.60 mₑ. At the edge's own wavevector, the next band lies 0.04 eV lower. Among the states within 0.1 eV of the edge, that vertical distance falls to zero.", "The remaining notes are on the crystal's structure and ground state.", "The crystal's relaxation moved far from the starting structure.", "The crystal lies 33 meV per atom above another structure of this formula, one from the Materials Project in space group C2/c."]}, "run_times": {"this_property": ["r²SCAN single point with band energies, 6 runs (48 atoms, 16 k-points): from 20 s (bands at 28 k-points) to 3.5 min (bands at 186 k-points) on 16 vCPUs (Intel Xeon), summing to 12 min.", "BoltzTraP2, band interpolation and Boltzmann transport (48 atoms, 15 bands, 561 irreducible k-points): 11 s on 4 vCPUs (Intel Xeon).", "Together these used 3.2 vCPU-hours."]}}